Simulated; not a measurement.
{"formula": "Na2Cr3Te2Se4", "space_group": "C2/m", "property": "Bader charges", "method": {"name": "r²SCAN, with Bader's analysis of the density", "program": "our DFT code", "known_error": "In our tests on over 100 crystals, our DFT code's and VASP's mean charges of an element differed by 0.01 e in the median, and by about 0.3 e at most, in perchlorates, where our DFT code's match a calculation with all the electrons."}, "notes": ["A Bader charge is not an oxidation state: in a salt it's usually smaller, and in an alloy it also counts how the atoms share the space.", "Our own script averages the atoms' charges, and gives any maximum of the density on a bond between two like atoms of a non-metal or metalloid to those atoms.", "Electrons between the atoms, as in an electride, count as an atom's unless the density has a maximum there.", "The values leave out spin–orbit coupling.", "The remaining notes are on the crystal's structure and ground state.", "Without a U, r²SCAN can turn an insulating sulfide or selenide with moments into a metal, as r²SCAN did GaV₄S₈ in our tests, though most such metals had no gap in HSE06 either.", "r²SCAN can give a metal moments that are too large, or that the real one lacks, and can choose the wrong order."], "caution": "The crystal's structure or ground state is in some doubt; see the notes after the results.", "structure": {"cell": {"a": 6.501, "b": 11.159, "c": 7.356, "beta": 102.9}, "sites": [["Na", "4g", 0, 0.1951, 0], ["Cr", "2c", 0, 0, 0.5], ["Cr", "4h", 0, 0.3266, 0.5], ["Te", "4i", 0.2819, 0, 0.2724], ["Se", "8j", 0.2186, 0.1644, 0.693]], "relaxed_in": "r²SCAN", "starting_structure": "a calculated one, made by putting other elements into a structure from the Materials Project or the Crystallography Open Database and relaxing it with the learned potential PET-OMat"}, "values": {"mean_charges_e": {"Na": 0.85, "Cr": 1.18, "Te": -0.72, "Se": -0.95}, "mean_basin_volumes_Å3": {"Na": 10.0, "Cr": 11.1, "Te": 40.4, "Se": 31.5}}, "ground_state": {"method": "r²SCAN", "program": "our DFT code", "energy_above_hull_meV_per_atom": 42, "magnetic_order": "ferromagnetic", "kind_of_order_is_decided_in_this_method": false}, "notes_on_the_results": {"notes": ["The remaining notes are on the crystal's structure and ground state.", "The magnetic order is undecided, since the lowest states are too close to rank with confidence."]}, "run_times": {"this_property": ["Our DFT code, r²SCAN single point with Bader charges (11 atoms, 8×8×8 k-mesh, spin-polarised): 2.2 min on 16 vCPUs (Intel Xeon)."]}}